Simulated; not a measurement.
{"formula": "Sr(OH)2", "space_group": "Pnma", "property": "dielectric response", "method": {"name": "r²SCAN perturbation theory, at 0 K", "program": "our DFT code"}, "notes": ["Harmonic stretches of bonds to H lie several per cent above the real ones.", "Any group that turns in the real crystal, and would add to the static permittivity, is held here in one orientation.", "The indices and the reflectance, at normal incidence, hold well below the gap and above the vibrations, and the polarisability is by Clausius and Mossotti's relation. A single permittivity is a mean over directions, and the single index and the reflectance follow from the mean electronic permittivity. The principal indices are listed lowest first, and the birefringence is their spread.", "Tensors have x along a and y in the plane of a and b, and a Born tensor is that of the atom at its site's listed position, with a row for each direction of the field. An element's sites are numbered in the structure's order.", "The listed frequencies are harmonic, at Γ and transverse, with each degenerate set given once. Stability away from Γ wasn't calculated.", "The remaining notes are on the crystal's structure and ground state.", "The gap in r²SCAN is typically 20 to 30% too narrow, by our tests."], "structure": {"cell": {"a": 9.833, "b": 3.915, "c": 6.041}, "sites": [["Sr", "4c", 0.1602, 0.25, 0.102], ["O", "4c", 0.3737, 0.25, 0.8706], ["O", "4c", 0.3939, 0.25, 0.3473], ["H", "4c", 0.4093, 0.25, 0.1885], ["H", "4c", 0.4717, 0.25, 0.8718]], "relaxed_in": "r²SCAN", "starting_structure": "a calculated one from the Materials Project"}, "values": {"static_permittivity": 9.06, "electronic_permittivity": 2.63, "ionic_permittivity": 6.43, "refractive_index": 1.62, "principal_refractive_indices": [1.609, 1.625, 1.635], "birefringence": 0.027, "reflectance_below_the_gap": 0.056, "electronic_polarisability_Å3_per_formula_unit": 4.9, "static_permittivity_tensor": [[8.82, 0, 0], [0, 9.61, 0], [0, 0, 8.75]], "electronic_permittivity_tensor": [[2.59, 0, 0], [0, 2.64, 0], [0, 0, 2.67]], "born_charges_e": [{"site": "Sr", "mean": 2.35, "tensor": [[2.38, 0, -0.02], [0, 2.36, 0], [0.02, 0, 2.31]]}, {"site": "O1", "mean": -1.51, "tensor": [[-1.22, 0, 0.07], [0, -1.53, 0], [0.03, 0, -1.78]]}, {"site": "O2", "mean": -1.6, "tensor": [[-1.62, 0, -0.09], [0, -1.51, 0], [-0.04, 0, -1.66]]}, {"site": "H1", "mean": 0.43, "tensor": [[0.34, 0, 0.1], [0, 0.24, 0], [0.09, 0, 0.71]]}, {"site": "H2", "mean": 0.33, "tensor": [[0.13, 0, 0.01], [0, 0.44, 0], [-0.01, 0, 0.41]]}], "infrared_active_frequencies_cm-1": [102, 118, 209, 213, 219, 220, 227, 239, 272, 310, 361, 373, 391, 573, 587, 670, 985, 995, 3585, 3589, 3782, 3784], "permittivity_that_each_adds": [0.28, 0.11, 0.62, 1.4, 0.36, 1.69, 1.13, 0.06, 0.0, 0.0, 0.0, 0.56, 0.0, 0.0, 0.13, 0.01, 0.04, 0.02, 0.01, 0.0, 0.0, 0.0], "other_optical_frequencies_cm-1": [61, 75, 78, 100, 123, 136, 141, 197, 211, 212, 214, 219, 221, 224, 244, 246, 253, 298, 333, 339, 372, 376, 394, 401, 651, 654, 674, 777, 778, 952, 965, 3587, 3590, 3777, 3777], "highest_polar_longitudinal_frequency_cm-1": 3784}, "measured": ["Measured: refractive index 1.588 (at 589 nm, least principal value).", "Measured: refractive index 1.61 (at 589 nm, greatest principal value)."], "ground_state": {"method": "r²SCAN", "program": "our DFT code", "energy_above_hull_meV_per_atom": 0, "magnetic_order": "none"}, "notes_on_the_results": {"notes": ["Of the 6.43 that the ions add to the mean permittivity, 1.69 comes from the vibration at 220 cm⁻¹ (kinetic energy 71% O and 27% Sr), 1.40 from that at 213 cm⁻¹ (60% O and 38% Sr) and 1.13 from that at 227 cm⁻¹ (69% O and 28% Sr). The lowest vibration that adds 0.1 or more is at 102 cm⁻¹ (55% Sr and 42% O), and adds 0.28. The polar vibrations' mean frequency, weighted by what each adds and taken over inverse squares, is 207 cm⁻¹.", "The lowest optical vibration's kinetic energy is 73% Sr and 25% O, and the highest one's 94% H.", "The structure's symmetry forbids piezoelectricity.", "The remaining notes are on the crystal's structure and ground state.", "An estimate puts this formula's other structure higher. It rests on a stored DFT result in ABINIT's r²SCAN, shifted by a fit to the scale of our DFT code's r²SCAN. Only the shift depends on a structure that a learned potential relaxed."], "on_the_method": {"known_error": "In our tests against measurements, in r²SCAN, electronic permittivities of main-group and closed-shell compounds were typically 4% too high (65 crystals), and static ones under 20 were 4% off (85, mostly measured at room temperature), but no tested crystal was molecular or hydrogen-bonded."}}, "run_times": {"this_property": ["Our DFT code, r²SCAN DFPT Γ-point phonons, permittivity and Born charges with their ground state (20 atoms, 40 k-points, further k-points of its own for the field's response): 32 s on 16 vCPUs (AMD EPYC)."]}}